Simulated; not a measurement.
{"formula": "Rh3Ga", "space_group": "Imm2", "property": "relaxed structure and formation energy", "method": {"name": "r²SCAN", "program": "dft", "known_error": "On alloys and other crystals with few anions or none in our tests, it missed measured formation enthalpies by 0.05 eV per atom and volumes by 1.5% on average. Its competing phases and elements may have used any of our builds. Put on one zero, their energies agreed within 0.13 meV per atom in nine of ten, but about one magnetic run in fifty ended in another state."}, "notes": ["A learned potential took the relaxation's first steps, and DFT finished it. No distortion of lower symmetry was looked for, except any that an order of spins or orbitals brings, so the crystal may be unstable against one.", "The hull is built from a list of measured and predicted phases of these elements, in the same method. Most of those were relaxed by a learned potential and then loosely by DFT, which in a few left the potential's cell as it was.", "In our tests the cohesive energies of 22 transition metals missed by 0.4 eV per atom on average, and a compound carries its elements' errors in proportion.", "The states at the Fermi level are averaged over about 0.1 eV.", "A label such as Rh1 counts that element's sites, in the structure's order.", "The formation energy is relative to fcc Rh and α-Ga."], "structure": {"cell": {"a": 2.754, "b": 8.584, "c": 4.655}, "sites": [["Rh", "2a", 0, 0, 0], ["Rh", "4d", 0, 0.244, 0.3436], ["Ga", "2b", 0, 0.5, 0.0067]], "relaxed_in": "r²SCAN", "before_relaxation": {"source": "a calculated one from the Alexandria database", "space_group": "Imm2", "cell": {"a": 2.782, "b": 8.672, "c": 4.71}, "sites": [["Rh", "2a", 0, 0, 0], ["Rh", "4d", 0, 0.2434, 0.3454], ["Ga", "2b", 0, 0.5, 0.0085]]}}, "values": {"formation_energy_eV_per_atom": -0.298, "energy_above_hull_meV_per_atom": 68, "cohesive_energy_eV_per_atom": 5.09, "band_gap_eV": 0.0, "states_at_fermi_level_per_eV_per_atom": 0.97, "unenhanced_sommerfeld_coefficient_mJ_per_K2_per_mol_of_atoms": 2.28, "density_g_per_cm3": 11.42, "volume_Å3_per_atom": 13.76, "magnetic_order": "none", "dimensions_of_bonding": 3, "is_polar": true, "nearest_neighbours_Å": {"Rh–Ga": 2.62, "Rh–Rh": 2.64}, "neighbours": {"Rh1": "8 Rh (2 at 2.64, 4 at 2.69 and 2 at 2.75 Å) and 4 Ga (2 at 2.68 and 2 at 2.73 Å) [anticuboctahedron]", "Rh2": "3 Ga (2 at 2.62 and 1 at 2.70 Å) and 9 Rh at 2.64 to 2.75 Å [anticuboctahedron]", "Ga": "10 Rh at 2.62 to 2.73 Å and 2 Ga at 2.75 Å [anticuboctahedron]"}, "lowest_mixture_of_other_formulas": [{"formula": "Rh2Ga", "space_group": "Pnma", "share_of_atoms": 0.75, "formation_energy_eV_per_atom": -0.487, "structure_is_from": "Alexandria"}, {"formula": "Rh", "share_of_atoms": 0.25}], "energy_above_that_mixture_meV_per_atom": 68}, "notes_on_the_results": {"notes": ["Another structure of this formula, one from the Materials Project in space group I4/mmm, lies 53 meV per atom below the crystal. That structure has a formation energy of −0.351 eV per atom and 13.7 Å³ per atom, and is listed with 4 atoms in its primitive cell. On its own mesh of k-points, that structure's gap is zero in r²SCAN.", "No lower state came from starting with parallel or opposed spins."]}, "run_times": {"relaxation_and_ground_state": ["The learned potential PET-MAD, first guess at the structure, which DFT may not use (4 atoms): 12 s on 4 vCPUs (AMD EPYC).", "r²SCAN single point, 10 runs: from 7 s to 19 s (both of those: 4 atoms, 540 k-points, spin-polarised, light settings) on 4 vCPUs, summing to 2.1 min.", "r²SCAN single point, 2 runs (8 atoms, 384 k-points, spin-polarised, light settings): 9 to 16 s each on 16 vCPUs (Intel Xeon).", "r²SCAN relaxation (4 atoms, 784 k-points, 5 steps): 21 s on 4 vCPUs (Intel Xeon).", "r²SCAN relaxation (4 atoms, 3,888 k-points, 6 steps): 37 s on 16 vCPUs (Intel Xeon).", "r²SCAN single point with band energies (4 atoms, 960 k-points, bands at 596 k-points): 39 s on 4 vCPUs (Intel Xeon).", "Together these used 30 vCPU-minutes."]}}